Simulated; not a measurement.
{"formula": "C11H10N4O3S2", "space_group": "P-1", "property": "Bader charges", "method": {"name": "r²SCAN+rVV10, with Bader's analysis of the density", "program": "our DFT code", "known_error": "In our tests on over 100 crystals, our DFT code's and VASP's mean charges of an element differed by 0.01 e in the median, and by about 0.3 e at most, in perchlorates, where our DFT code's match a calculation with all the electrons."}, "notes": ["Sites are numbered by element in the order of the structure's list, and are given only where an element's atoms differ by 0.05 e or more.", "A Bader charge is not an oxidation state: in a salt it's usually smaller, and in an alloy it also counts how the atoms share the space.", "Our own script averages the atoms' charges, and gives any maximum of the density on a bond between two like atoms of a non-metal or metalloid to those atoms.", "The remaining notes are on the crystal's structure and ground state.", "In a crystal of molecules, the gap in r²SCAN+rVV10 was typically 35 to 45% narrower than by G₀W₀ in our tests."], "values": {"mean_charges_e": {"C": 0.34, "H": 0.07, "O": -1.31, "N": -1.03, "S": 1.79}, "charges_of_unlike_sites_e": {"C1": -0.01, "C2": 0.41, "C3": 0.92, "C4": 0.69, "C5": 0.15, "C6": 0.98, "C7": 0.38, "C8": -0.14, "C9": -0.14, "C10": 0.54, "C11": -0.02, "H1": 0.05, "H2": 0.05, "H3": 0.06, "H4": 0.07, "H5": 0.09, "H6": 0.19, "H7": 0.05, "H8": 0.06, "H9": 0.07, "H10": 0.04, "O1": -1.36, "O2": -1.19, "O3": -1.37, "N1": -1.25, "N2": -1.28, "N3": -0.92, "N4": -0.67, "S1": 0.24, "S2": 3.33}, "mean_basin_volumes_Å3": {"C": 8.8, "H": 6.5, "O": 16.9, "N": 15.8, "S": 15.3}}, "structure": {"cell": {"a": 7.005, "b": 8.427, "c": 10.959, "alpha": 97.98, "beta": 101.82, "gamma": 99.01}, "sites": [["C", "2i", 0.0127, 0.4141, 0.152], ["C", "2i", 0.2027, 0.355, 0.1406], ["C", "2i", 0.2182, 0.1664, 0.6089], ["C", "2i", 0.2362, 0.2202, 0.2155], ["C", "2i", 0.2395, 0.0615, 0.504], ["C", "2i", 0.2457, 0.098, 0.3844], ["C", "2i", 0.2598, 0.8952, 0.4959], ["C", "2i", 0.2735, 0.0817, 0.1441], ["C", "2i", 0.2716, 0.5889, 0.5384], ["C", "2i", 0.2898, 0.9436, 0.1944], ["C", "2i", 0.3832, 0.4917, 0.1707], ["H", "2i", 0.0245, 0.4625, 0.2513], ["H", "2i", 0.0074, 0.4867, 0.9005], ["H", "2i", 0.1153, 0.6857, 0.8807], ["H", "2i", 0.1492, 0.5451, 0.4557], ["H", "2i", 0.264, 0.5075, 0.6069], ["H", "2i", 0.3163, 0.8304, 0.1477], ["H", "2i", 0.3646, 0.5723, 0.1012], ["H", "2i", 0.3977, 0.5622, 0.2646], ["H", "2i", 0.4128, 0.5961, 0.5106], ["H", "2i", 0.5193, 0.4452, 0.1677], ["O", "2i", 0.1662, -0.0008, 0.8919], ["O", "2i", 0.1717, 0.2713, 0.0069], ["O", "2i", 0.4879, 0.182, 0.9914], ["N", "2i", 0.2006, 0.2526, 0.6965], ["N", "2i", 0.2271, 0.2323, 0.3347], ["N", "2i", 0.2718, 0.9535, 0.3148], ["N", "2i", 0.2806, 0.8307, 0.3822], ["S", "2i", 0.2522, 0.7859, 0.6171], ["S", "2i", 0.285, 0.1226, 0.9933]], "relaxed_in": "r²SCAN+rVV10", "starting_structure": "a measured one from the Crystallography Open Database"}, "ground_state": {"method": "r²SCAN+rVV10", "program": "our DFT code", "energy_above_hull_meV_per_atom": 300, "magnetic_order": "none"}, "notes_on_the_results": {"notes": ["The remaining notes are on the crystal's structure and ground state.", "Its volume ends 7% smaller than in the measured structure from which it began. The calculation leaves out thermal and zero-point expansion."]}, "run_times": {"this_property": ["Our DFT code, r²SCAN+rVV10 single point with Bader charges (60 atoms, 72 k-points): 30 s on 16 vCPUs (AMD EPYC)."]}}